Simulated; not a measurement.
{"formula": "Sr2AlVO6", "space_group": "Fm-3m", "property": "electronic permittivity and Born charges", "method": {"name": "HSE06 perturbation theory, with the ions held, on the structure from r²SCAN", "program": "dft", "known_error": "In our tests of HSE06 on 19 crystals without moments, the electronic permittivity was typically 2% from the measured one, and at worst 35% too low."}, "notes": ["The indices and the reflectance, at normal incidence, hold well below the gap and above the vibrations, and the polarisability is by Clausius and Mossotti's relation.", "Tensors have x along a and y in the plane of a and b, and a Born tensor is that of the atom at its site's listed position, with a row for each direction of the field.", "The structure's stability wasn't tested in HSE06.", "The remaining notes are on the crystal's structure and ground state.", "The gap in r²SCAN is typically 20 to 30% too narrow, by our tests."], "values": {"electronic_permittivity": 4.96, "refractive_index": 2.23, "principal_refractive_indices": [2.226, 2.226, 2.226], "birefringence": 0.0, "reflectance_below_the_gap": 0.144, "electronic_polarisability_Å3_per_formula_unit": 14.8, "electronic_permittivity_tensor": [[4.96, 0, 0], [0, 4.96, 0], [0, 0, 4.96]], "born_charges_e": [{"site": "Sr", "mean": 2.55}, {"site": "Al", "mean": 4.63}, {"site": "V", "mean": 6.82}, {"site": "O", "mean": -2.76, "tensor": [[-4.36, 0, 0], [0, -1.96, 0], [0, 0, -1.96]]}]}, "structure": {"cell": {"a": 7.591}, "sites": [["Sr", "8c", 0.25, 0.25, 0.25], ["Al", "4a", 0, 0, 0], ["V", "4b", 0.5, 0.5, 0.5], ["O", "24e", 0.252, 0, 0]], "relaxed_in": "r²SCAN", "starting_structure": "a calculated one from the Open Quantum Materials Database"}, "ground_state": {"method": "r²SCAN", "program": "dft", "energy_above_hull_meV_per_atom": 78, "magnetic_order": "none"}, "run_times": {"this_property": ["HSE06 single point (10 atoms, 4×4×4 k-mesh): 10 s on 16 vCPUs (Intel Xeon).", "HSE06 DFPT permittivity and Born charges with their ground state (10 atoms, 4×4×4 k-mesh, further k-points of its own for the field's response): 34 s on 16 vCPUs (Intel Xeon).", "Together these used 12 vCPU-minutes."]}}